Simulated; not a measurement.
{"formula": "MnF3", "space_group": "C2/c", "property": "lattice thermal conductivity", "of": {"temperature_K": 300}, "method": {"name": "the phonons' Boltzmann equation with three-phonon, four-phonon and isotope scattering but none by spins, and wave-like tunnelling between branches, on forces from r²SCAN+U", "program": "The DFT code, phono3py 4.13 and FourPhonon 1.3, with our own scripts for the force constants", "known_error": "In our test of r²SCAN near 300 K on 44 crystals that are bonded in three dimensions, it lay typically 13% above single crystals' measured values and 50% above polycrystals', and one in ten was off by a factor of 2. None of those was a metal or a magnet, or held hydrogen."}, "notes": ["The conductivity is a mean over directions, for the perfect lattice as it is at 0 K, whether or not that survives to this temperature.", "The force constants were fitted to the forces in 178 randomly displaced supercells, with Born charges found by perturbation theory with PBEsol+U, on the crystal as relaxed in that, with a U of 3.9 eV on Mn.", "The forces are those of the ferromagnetic state that was calculated, at 0 K. Heat that the spins carry is left out, and so is their scattering of phonons. That scattering would lower the lattice's part, above all where the spins are disordered. In our test at 300 K, MnF₂, MnO and MnTe, and NiO and Fe₂O₃ with a U, came out at 0.7 to 1.4 times their measured conductivities, but Cr₂O₃ at 3.4 times.", "The strongest bonds set the cubic forces' share, which says little of a loosely held atom.", "The carriers' medians are weighted by the heat that each mode carries, and that of the free path needn't be the product of the other two. These medians follow whichever modes still carry the heat, so more scattering can raise them.", "Branches are counted from the lowest at each wavevector.", "The phonons' mesh has 1,386 wavevectors, and a listed mode's share of the heat is that of all its equivalent wavevectors together. The modes nearest Γ also stand for the longer waves that the mesh misses, so their shares, and those of the lowest frequencies, depend on the mesh.", "Tunnelling between branches is in the conductivity, and is left out of the shares of the heat and of the medians.", "The grains' walls are taken to scatter every phonon. The values by axis within one grain have the bulk crystal's tunnelling.", "An element's sites are numbered in the order in which the structure lists them.", "The heat capacity and the diffusivity too are the vibrations' alone.", "Wavevectors q are in the reciprocal axes of the conventional cell.", "The remaining notes are on the crystal's structure and ground state.", "In our tests on five chlorides and bromides, the gap in r²SCAN with a U was up to 1.5 eV too narrow. We have tested no fluoride, whose gap may be several eV too narrow.", "r²SCAN+U can choose the wrong magnetic order, or give one to a crystal that really has none."], "structure": {"cell": {"a": 8.902, "b": 5.048, "c": 5.516, "beta": 125.25}, "sites": [["Mn", "4c", 0.25, 0.25, 0], ["F", "4e", 0, 0.6303, 0.25], ["F", "8f", 0.1929, 0.0376, 0.2604]], "relaxed_in": "r²SCAN+U (U = 1.7 eV on Mn)", "starting_structure": "a measured one from the Crystallography Open Database"}, "values": {"conductivity_W_per_m_K": 4.5, "conductivity_by_axis_W_per_m_K": {"a": 4.6, "b": 3.3, "c": 5.1}, "principal_conductivities_W_per_m_K": [3.3, 4.5, 5.6], "isotopically_pure_conductivity_W_per_m_K": 4.5, "conductivity_in_100_nm_grains_W_per_m_K": 3.9, "conductivity_by_axis_within_one_100_nm_grain_W_per_m_K": {"a": 4.0, "b": 2.9, "c": 4.4}, "frequency_below_which_heat_is_carried_in_100_nm_grains_cm-1": {"50%": 85, "90%": 293}, "percent_of_heat_by_the_lowest_three_branches_in_100_nm_grains": 68, "lattice_thermal_diffusivity_mm2_per_s": 1.6, "isochoric_heat_capacity_MJ_per_m3_K": 2.72, "heat_carriers": {"median_free_path_nm": 9.3, "median_speed_km_per_s": 2.5, "median_lifetime_ps": 3.4, "percent_of_heat_capacity_that_carries_half_the_heat": 3.4}, "frequency_below_which_heat_is_carried_cm-1": {"50%": 78, "90%": 266}, "percent_of_heat_by_frequency_cm-1": {"0 to 50": 28, "50 to 100": 39, "100 to 150": 12, "150 to 200": 6, "200 to 250": 4, "250 to 300": 3, "300 to 350": 2, "350 to 400": 1, "over 400": 5}, "percent_of_heat_by_branch": {"1": 32, "2": 24, "3": 17, "4": 3, "5": 4, "6": 2, "7 to 24": 19}, "modes_that_carry_the_most_heat": [{"branch": 1, "at": "q = (1/7, 0, −1/9)", "equivalent_wavevectors": 2, "frequency_cm-1": 16, "speed_km_per_s": 2.5, "lifetime_ps": 70, "percent_of_heat": 1.3}, {"branch": 2, "at": "q = (1/7, 1/11, 0)", "equivalent_wavevectors": 4, "frequency_cm-1": 27, "speed_km_per_s": 3.8, "lifetime_ps": 18, "percent_of_heat": 1.2}, {"branch": 1, "at": "q = (1/7, 0, 0)", "equivalent_wavevectors": 2, "frequency_cm-1": 13, "speed_km_per_s": 2.1, "lifetime_ps": 100, "percent_of_heat": 1.2}, {"branch": 3, "at": "q = (1/7, 1/11, 0)", "equivalent_wavevectors": 4, "frequency_cm-1": 40, "speed_km_per_s": 5.3, "lifetime_ps": 9.1, "percent_of_heat": 1.1}, {"branch": 3, "at": "q = (0, 0, 1/9)", "equivalent_wavevectors": 2, "frequency_cm-1": 42, "speed_km_per_s": 5.1, "lifetime_ps": 16, "percent_of_heat": 1.1}, {"branch": 2, "at": "q = (1/7, 1/11, −1/9)", "equivalent_wavevectors": 4, "frequency_cm-1": 22, "speed_km_per_s": 2.4, "lifetime_ps": 40, "percent_of_heat": 1.1}, {"branch": 3, "at": "q = (1/7, 0, −1/9)", "equivalent_wavevectors": 2, "frequency_cm-1": 32, "speed_km_per_s": 4.8, "lifetime_ps": 15, "percent_of_heat": 1.0}, {"branch": 3, "at": "q = (0, 1/11, 0)", "equivalent_wavevectors": 2, "frequency_cm-1": 23, "speed_km_per_s": 3.7, "lifetime_ps": 25, "percent_of_heat": 0.8}], "heat_capacity_weighted_anharmonic_linewidth_percent_of_frequency": 3.1, "cubic_forces_at_classical_thermal_displacements_percent_of_harmonic": 20, "four_phonon_percent_of_heat_carrying_phonons_scattering": 11, "tunnelling_percent_of_conductivity": 9}, "ground_state": {"method": "r²SCAN+U", "program": "dft", "energy_above_hull_meV_per_atom": 0, "magnetic_order": "ferromagnetic"}, "notes_on_the_results": {"notes": ["The direction of the lowest principal value lies along b.", "The conductivity would be 11% higher without four-phonon scattering, and 1% lower in the relaxation-time approximation.", "Our own correction for the longest sound waves, which phono3py's mesh samples poorly, gives 6% of the conductivity.", "Tunnelling isn't calculated again for the mean values without four-phonon scattering, with one isotope of each element and in grains, but is held at 0.40 W/(m K).", "By the fitted force constants, the lowest optical mode at Γ is 110 cm⁻¹, with 100% of its kinetic energy on F (59% on F1 and 41% on F2); and the lowest mode of the waves that double the cell, at q = (1/2, 1/2, 1/2), is 74 cm⁻¹, with 53% of its kinetic energy on Mn and 47% on F (29% on F2 and 18% on F1).", "A separate calculation of its harmonic spectrum, by frozen waves, found no imaginary mode at its own wavevectors.", "The remaining notes are on the crystal's structure and ground state.", "The gap depends on the magnetic order: on the k-points of the final runs in r²SCAN+U, an order with opposed spins at +7.9 meV per Mn has a gap about 1.0 eV wider than the given order's."]}, "run_times": {"this_property": ["Drawing of randomly displaced supercells: 1 s on 4 vCPUs (Intel Xeon).", "r²SCAN+U single point, 164 runs (spin-polarised): from 9 s (24 atoms, 24 k-points) to 2.8 min (40 atoms, 50 k-points) on 16 vCPUs, summing to 51 min.", "r²SCAN+U single point, 18 runs (24 atoms, 18 k-points, spin-polarised): 26 to 30 s each on 4 vCPUs (AMD EPYC), summing to 8.5 min.", "PBEsol+U single point, 5 runs (8 atoms, spin-polarised): from 6 s (100 k-points) to 18 s (384 k-points) on 4 vCPUs (AMD EPYC), summing to 45 s.", "PBEsol+U search for the lowest filling of the orbitals, 2 runs (8 atoms, 3×3×3 k-mesh, spin-polarised, light settings): 3 to 4 s each on 4 vCPUs (AMD EPYC).", "PBEsol+U relaxation (8 atoms, 180 k-points, spin-polarised, 9 steps): 14 s on 16 vCPUs (AMD EPYC).", "PBEsol+U single point with band energies (8 atoms, 384 k-points, bands at 342 k-points, spin-polarised): 13 s on 16 vCPUs (AMD EPYC).", "PBEsol+U single point with band energies (8 atoms, 384 k-points, bands at 32 k-points, spin-polarised): 17 s on 4 vCPUs (AMD EPYC).", "PBEsol+U DFPT permittivity and Born charges with their ground state (8 atoms, 384 k-points, 384-point k-mesh for the field's response in a reduced basis, 1,024-point k-mesh for the sum of the electric susceptibility, spin-polarised): 3.3 min on 16 vCPUs (AMD EPYC).", "phono3py and FourPhonon, phonon Boltzmann transport with three-phonon scattering and randomly sampled four-phonon processes, after a fit of force constants to given forces (8 atoms, 1,386 three-phonon q-points): 6.9 min on 16 vCPUs (AMD EPYC).", "Together these used 17 vCPU-hours."]}}